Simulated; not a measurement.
{"property": "capture of carriers at a defect's level", "host": "wurtzite ZnO", "formula": "ZnO", "space_group": "P6_3mc", "defect": "P on a site of O", "symbol": "P_O", "level": "(+2/+1)", "series": ["Capture at the levels of P_O in wurtzite ZnO", "Capture at the (+2/+1) level of P_O in wurtzite ZnO, alone and with a neighbouring defect", "Capture at the (+2/+1) level of defects on a site of O in wurtzite ZnO", "Capture at the (+2/+1) level of P on an anion's site, in several hosts"], "method": "Every value is calculated by DFT, and not measured, in our plane-wave PAW DFT code. Each is under its method's name: the screened hybrid HSE06; DD-r²SCAN, which is r²SCAN with a share of 1/ε∞ = 0.229 of unscreened exact exchange; the middle-range hybrid HISS; or plain r²SCAN, whose gap is too narrow. The cell has 140 sites, on r²SCAN's lattice, with one mean-value k-point and smooth cutoffs centred on 510 eV (HSE06 and HISS) and 540 eV (DD-r²SCAN and r²SCAN). Each charge's start came from a search of many sites, shapes and spins in r²SCAN and HSE06. HSE06 relaxed those starts. To find two states that a downhill path joins, one charge's structure is then given the other charge and relaxed. Each method relaxed both states at those spins, and followed each along the line through the minima, with closed shells kept unpolarised. Lower electronic states were searched for at both minima's structures, and not at the other points. The points take a looser SCF tolerance than the default, which moved a test's energy by under 0.2 meV. Where the carrier leaves its orbital on the defect, the difference of the two curves is extended as a straight line. Levels have Kumagai and Oba's correction (Phys. Rev. B 89, 195205), and count from that method's own band edges. The ions beyond the cell are added, as a second vibration that a point charge displaces, to the relaxation energies, Huang–Rhys factors, light, barriers and cross-sections. Cross-sections follow Alkauskas, Yan and Van de Walle (Phys. Rev. B 90, 075202), on each method's anharmonic curves. All take HSE06's electron–phonon coupling with the bands within 26 meV of the edge, uncorrected for the cell's charge, and a point charge's Sommerfeld factor at HSE06's harmonic mean mass. That analysis is by our own code. There is no spin–orbit coupling, dispersion term, vibrational entropy or narrowing of the gap by vibrations.", "lab_check": {"result": "This kind missed most of the marks that were set before it was compared with measurements. Only its levels passed. The figures are HSE06's, mostly for Si, Ge and GaN, and no gate oxide or silicon nitride was checked.", "levels": "Passed in HSE06 and DD-r²SCAN, and missed in the other two. 55 of 57 were found, and missed by 0.13 eV on average (10% of the gap), and by up to 0.67. DD-r²SCAN's missed by 0.13, HISS's by 0.18 and r²SCAN's by 0.28. Differences within a host missed by 0.14 eV, which is 90% of their mean size, though those over 0.2 eV had the right sign in 93% of pairs. The only three in oxides (Ga₂O₃ and ZnO) were all about 0.4 eV too shallow (34 to 71% of their depth). HSE06's gaps of GaN and AlN are 8% too narrow, and the other hybrids' 5 to 16% too wide. Oxides' gaps may be further off.", "relaxation_energies": "Missed. 20 were too large by 0.17 eV on average (53% of the measured mean), as an offset and not a factor, and the other hybrids' were larger still. In GaN about 0.07 eV of that comes from how the measured ones are defined. Changes within a host were good to 28%, and those over 0.1 eV had the right sign in 96% of pairs. Ten phonon energies were 37% too low, largely as they leave out the ions beyond the cell.", "light": "Missed. All 16 energies were too low, by 0.45 eV on average (17%; DD-r²SCAN's missed by 12% and HISS's by 11%) and by up to 1.3 in ZnO, though changes over 0.2 eV within a host all had the right sign. Ten widths in GaN were within 11% on average, but their order was unreliable.", "cross_sections": "Missed badly. 30 of 44 got a value. The 16 that release under three times their relaxation energy were off by a median factor of 10, and by up to 10⁵. The other 14 were off by a median factor of about 6,000, and by up to 10¹⁰ or more, nearly all too low, as were all 7 at attractive centres.", "barriers": "Missed. The cross-sections' own had a value for only 11, which missed by 0.02 eV on average, or as much as their size. Of the 16 classical barriers on the curves, 8 were under 0.1 eV, and the rest were 0.12 to 2.3 eV. So a high barrier or a small cross-section here doesn't show that the real capture is slow."}, "known_error": "A random sample, of 69 levels of 25 defects, was repeated in HSE06 in a cell about twice as large, at one k-point. In gaps over 2 eV the levels moved by 0.3% of the gap on average, the relaxation energies by 1.5% of their mean and the barriers by 5% of theirs. In narrower gaps those were 1.3%, 7% and 27%, the last mostly in a few cases. Cross-sections typically moved under twofold, but at worst by over 10⁵ (in Ge). By the later, fuller set of those repeats, about one in nine distances between the minima, and one in seven Huang–Rhys factors, moved by 10% or more. Searching 26 crossings in all coordinates changed their barriers by about 20% of their mean, and lowered 5 by over 0.1 eV. In a small cell, VASP's HSE06 repeated 172 sums of the two relaxation energies to 0.3% of their mean in the wider gaps, and to 0.5% in the narrower. In one more it ended in another electronic state, and was 55% higher. A barrier that rests on an extended curve is rough. Searching 47 defects again, with three times the random moves, found a state that was over 0.1 eV lower at 5 of their 154 stable charges (3%), all in oxides.", "definitions": "Q is the mass-weighted distance along the straight line from the higher charge's minimum (x = 0) to the lower's (x = 1). A charge's relaxation energy is its energy at the other's structure above its own minimum. Its phonon energy is from the cell's curvature along Q about that minimum, and its Huang–Rhys factor counts the phonons in its relaxation. A barrier on the curves is the least classical energy at which the two states meet, with the carrier at its band's edge. Tunnelling or a crossing off the line can make a real activation energy far lower, and a repulsive centre's field adds to it. Marcus's is (released − λ)²/4λ, for the mean relaxation energy λ, where the two are within twofold. A capture is inverted if it releases more than the final charge's relaxation energy. Light's energies are vertical ones, between the level and that band's edge. They're given where they lie in the gap and both charges keep the carrier on the defect, and don't show that it glows. A width is at half height, for a Gaussian. It takes one vibration along the line for all those in the cell, and so is narrower than they would give wherever soft and stiff ones both take part. A cross-section is for direct capture by many phonons alone, into one final structure, and is the coefficient over √(3kT/m), with the density-of-states mass. It leaves out capture through excited or hydrogen-like states, other vibrations, Auger capture and light, so a real one can be far larger. The carrier is taken to be in its band, though many oxides trap holes by themselves. A host's atom between the sites, with an empty site beside it, has sometimes just swung aside by about 1 Å, with its bonds whole. A small v is a vacancy.", "notes_with_values_in_HSE06_unless_they_name_another_method": ["Some of these results are doubtful; see the notes after them."], "band_gap_eV": {"HSE06": 2.54, "DD-r²SCAN": 3.35, "HISS": 3.46, "r²SCAN": 1.26}, "level_above_valence_band_eV": {"HSE06": 1.13, "DD-r²SCAN": 1.62, "HISS": 1.67, "r²SCAN": 0.31}, "distance_between_the_minima_u½Å": {"HSE06": 5.99, "DD-r²SCAN": 5.91, "HISS": 5.53, "r²SCAN": 5.88}, "longest_move_of_an_atom_Å": {"HSE06": 0.4, "DD-r²SCAN": 0.4, "HISS": 0.39, "r²SCAN": 0.38}, "part_of_each_relaxation_energy_from_ions_beyond_the_cell_eV": 0.21, "states": [{"charge": 2, "net_spin_μB": 1, "structure_in_HSE06": "One P lies 0.99 Å from a 4-fold site of O, with 1 O at 1.63 Å and 3 Zn at 2.21 to 2.41 Å. Of the host's other atoms, these have drawn together: Zn–Zn from 3.24 to 2.70 Å. Of the host's other atoms, these have drawn apart: Zn–O from 1.97 to 2.69 Å and Zn–O from 1.97 to 2.97 Å.", "relaxation_energy_eV": {"HSE06": 0.86, "DD-r²SCAN": 0.94, "HISS": 1.01, "r²SCAN": 0.69}, "phonon_energy_meV": {"HSE06": 14, "DD-r²SCAN": 15, "HISS": 16, "r²SCAN": 13}, "Huang_Rhys_factor": {"HSE06": 49.0, "DD-r²SCAN": 51.0, "HISS": 52.0, "r²SCAN": 39.0}}, {"charge": 1, "net_spin_μB": 0, "structure_in_HSE06": "One P lies 0.63 Å from a 4-fold site of O, with 1 O at 1.76 Å and 4 Zn at 2.25 to 2.58 Å. Of the host's other atoms, these have drawn apart: Zn–O from 1.97 to 3.21 Å.", "relaxation_energy_eV": {"HSE06": 0.88, "DD-r²SCAN": 0.92, "HISS": 0.96, "r²SCAN": 0.73}, "phonon_energy_meV": {"HSE06": 15, "DD-r²SCAN": 15, "HISS": 16, "r²SCAN": 14}, "Huang_Rhys_factor": {"HSE06": 48.0, "DD-r²SCAN": 50.0, "HISS": 51.0, "r²SCAN": 40.0}}], "electron_capture": {"reaction": "P_O(+2) + e⁻ → P_O(+1)", "centre": "attractive", "energy_released_eV": {"HSE06": 1.41, "DD-r²SCAN": 1.73, "HISS": 1.79, "r²SCAN": 0.95}, "barrier_on_the_curves_eV": {"r²SCAN": 0.02}, "Marcus's_barrier_eV": {"HSE06": 0.08, "DD-r²SCAN": 0.17, "HISS": 0.17, "r²SCAN": 0.02}, "emitted_light_eV": {"HSE06": 0.53, "DD-r²SCAN": 0.81, "HISS": 0.83, "r²SCAN": 0.22}, "its_width_at_0_K_eV": {"HSE06": 0.35, "DD-r²SCAN": 0.36, "HISS": 0.37}, "absorbed_light_that_frees_the_carrier_eV": {"HSE06": 2.27, "DD-r²SCAN": 2.67, "HISS": 2.8}, "doubts_on_the_cross_section": "An attractive centre often captures much faster through its hydrogen-like states.", "direct_multiphonon_cross_section_at_300_K_cm²": {"HSE06": 6.6e-17, "DD-r²SCAN": 1.9e-18, "HISS": 2.2e-18, "r²SCAN": 6.8e-16}, "its_range_among_the_hybrids_in_decades": 1.5, "in_HSE06": {"coupling_eV_per_u½Å": 0.0012, "coupling_taken_at": "P_O(+1)", "Sommerfeld_factor_at_300_K": 18.0, "coefficient_at_300_K_cm³_per_s": 1.5e-09, "cross_section_cm²": {"150 K": 4.9e-17, "450 K": 8.4e-17}, "its_activation_energy_near_300_K_eV": 0.02}}, "hole_capture": {"reaction": "P_O(+1) + h⁺ → P_O(+2)", "centre": "repulsive", "energy_released_eV": {"HSE06": 1.13, "DD-r²SCAN": 1.62, "HISS": 1.67, "r²SCAN": 0.31}, "barrier_rests_on_an_extended_curve_in": "HSE06, DD-r²SCAN and HISS", "barrier_on_the_curves_eV": {"HSE06": 0.03, "r²SCAN": 0.07}, "Marcus's_barrier_eV": {"HSE06": 0.02, "DD-r²SCAN": 0.13, "HISS": 0.12, "r²SCAN": 0.06}, "emitted_light_eV": {"HSE06": 0.27, "DD-r²SCAN": 0.68, "HISS": 0.66}, "its_width_at_0_K_eV": {"DD-r²SCAN": 0.35, "HISS": 0.37}, "absorbed_light_that_frees_the_carrier_eV": {"HSE06": 2.02, "DD-r²SCAN": 2.54, "HISS": 2.63, "r²SCAN": 1.04}, "doubts_on_the_cross_section": "With the coupling at P_O(+1) instead, HSE06 gives 8.5e-20 cm².", "direct_multiphonon_cross_section_at_300_K_cm²": {"HSE06": 9.1e-19, "DD-r²SCAN": 1.3e-20, "HISS": 2.8e-20, "r²SCAN": 1.5e-19}, "its_range_among_the_hybrids_in_decades": 1.8, "in_HSE06": {"coupling_eV_per_u½Å": 0.0034, "coupling_taken_at": "P_O(+2)", "Sommerfeld_factor_at_300_K": 0.0015, "coefficient_at_300_K_cm³_per_s": 8.1e-12, "cross_section_cm²": {"150 K": 1e-19, "450 K": 2.5e-18}, "its_activation_energy_near_300_K_eV": 0.07}}, "agreement_between_methods": {"the_level_lies": {"in the gap's lower half": "HSE06, DD-r²SCAN, HISS and r²SCAN"}, "the_lower_barrier_on_the_curves_is": {"the hole's": "HSE06, DD-r²SCAN and HISS", "neither, within 0.05 eV or both too high": "r²SCAN"}, "the_electron's_capture_is": {"inverted": "HSE06, DD-r²SCAN, HISS and r²SCAN"}, "the_hole's_capture_is": {"inverted": "HSE06, DD-r²SCAN and HISS", "not inverted": "r²SCAN"}, "range_of_λ_among_the_hybrids_as_percent_of_its_mean": 12}, "atoms_in_HSE06": {"orbital_that_takes_the_carrier": "By Löwdin's projections at x = 0.5 and one k-point, which can make like atoms differ, it has 55% on P1 (mostly p), 8% on O1 (mostly p) and 6% on O2 (mostly p), and 2% on the half of the atoms that is furthest from the defect.", "bonds_and_near_distances_that_change_most_Å_from_+2_to_+1": ["Zn4–P1 3.238 → 2.582", "Zn1–O1 2.691 → 2.156", "Zn3–P1 2.413 → 2.258", "Zn1–Zn5 2.699 → 2.853", "O1–P1 1.631 → 1.763", "Zn2–P1 2.369 → 2.248"], "columns": "atom | place at x = 0, in Å from the defect's middle | move to x = 1, in Å | moments at x = 0 and 1, in μB | Bader charges likewise", "nearest_atoms": ["P1 | 0.00 0.00 0.00 | 0.40 -0.06 -0.03 | 0.47 0.00 | 0.43 -0.09", "O1 | -1.62 -0.12 -0.06 | 0.26 0.12 0.08 | 0.09 0.00 | -1.45 -1.38", "Zn1 | -0.28 1.80 1.25 | -0.25 -0.16 -0.11 | 0.02 0.00 | 1.05 1.13", "Zn2 | 0.94 -2.02 0.79 | 0.04 0.00 0.10 | 0.08 0.00 | 1.18 1.13", "Zn3 | 0.95 0.08 -2.21 | 0.02 0.07 0.01 | 0.08 0.00 | 1.21 1.14", "O2 | -0.66 1.15 -2.57 | 0.00 0.04 -0.11 | 0.07 0.00 | -1.28 -1.30", "Zn4 | 2.84 1.29 0.87 | -0.35 -0.10 -0.05 | 0.00 0.00 | 1.25 1.21", "O3 | 0.96 -1.73 2.72 | 0.02 -0.07 0.13 | 0.05 0.00 | -1.29 -1.30", "Zn5 | 1.04 4.10 0.74 | -0.04 -0.09 0.01 | 0.00 0.00 | 1.30 1.30"]}, "curves_in_HSE06": {"columns": "x | Q in u½Å | the cell's energy in eV above its own minimum, of P_O(+2) | of P_O(+1). Brackets mark a point that the curve leaves out, as one charge's electrons are changing their state there or before it, and a dash one that wasn't obtained.", "points": ["-1.54 | -9.21 | 2.583 | (4.306)", "-1.15 | -6.86 | 1.404 | (3.127)", "-0.78 | -4.66 | 0.620 | 2.160", "-0.43 | -2.55 | 0.175 | 1.382", "0.00 | 0.00 | 0.000 | 0.674", "0.25 | 1.50 | 0.050 | 0.387", "0.50 | 2.99 | 0.185 | 0.182", "0.75 | 4.49 | 0.387 | 0.051", "1.00 | 5.99 | 0.655 | 0.000", "1.43 | 8.57 | (1.382) | 0.249", "1.64 | 9.80 | (1.961) | 0.657", "1.86 | 11.11 | – | 1.464", "2.05 | 12.30 | – | 2.664"]}, "host_crystal": {"primitive_cell_Å": ["3.2354 0.0000 0.0000", "-1.6177 2.8020 0.0000", "0.0000 0.0000 5.2115"], "supercell_matrix": [[2, 4, -1], [1, -3, -1], [-4, -3, -1]], "nearest_image_Å": 12.4, "means_over_directions_in_r²SCAN": {"optical_permittivity": 4.36, "static_permittivity": 9.08, "mean_longitudinal_optical_phonon_meV": 70}, "masses_of_one_band_and_valley_in_HSE06": {"electron": {"density_of_states": 0.25, "harmonic_mean": 0.25}, "hole": {"density_of_states": 1.7, "harmonic_mean": 0.7}}}, "notes_on_the_results": {"notes_with_values_in_HSE06_unless_they_name_another_method": ["P_O(+2) is never the lowest charge (a negative U), by at least 0.63 eV: +3 and 0 are equal at 1.52 eV from the valence band's edge.", "P_O(+1) is never the lowest charge (a negative U), by at least 0.26 eV: +3 and 0 are equal at 1.52 eV from the valence band's edge.", "In r²SCAN the search's lowest P_O(+1) had a net spin of 2 μB, but that method's values here are at HSE06's spin.", "When the lowest P_O(+2) was given an electron, it relaxed to a state 0.06 eV above the lowest P_O(+1)."]}, "run_times": ["HSE06 relaxation and search for lower electronic states in our DFT code, 4 runs (140 atoms): 18 to 27 s each on one H100.", "HSE06 in our DFT code: both charges' relaxations, the points of both curves, and the searches for lower electronic states (140 atoms): 189 s on one H100.", "HSE06 relaxation of the perfect supercell, and band edges in the primitive cell, in our DFT code (140 atoms): 13 s on one H200.", "HSE06 electron–phonon couplings with the band edges in our DFT code (140 atoms): 102 s on one H100.", "DD-r²SCAN in our DFT code: both charges' relaxations, the points of both curves, and the searches for lower electronic states (140 atoms): 212 s on one H100.", "DD-r²SCAN relaxation of the perfect supercell, and band edges in the primitive cell, in our DFT code (140 atoms): 17 s on one H200.", "HISS in our DFT code: both charges' relaxations, the points of both curves, and the searches for lower electronic states (140 atoms): 205 s on one H100.", "HISS relaxation of the perfect supercell, and band edges in the primitive cell, in our DFT code (140 atoms): 26 s on one H200.", "r²SCAN in our DFT code: both charges' relaxations, the points of both curves, and the searches for lower electronic states (140 atoms): 661 s on 32 vCPUs (Intel Xeon 6975P-C).", "r²SCAN relaxation of the perfect supercell, and band edges in the primitive cell, in our DFT code (140 atoms): 12 s on 32 vCPUs (AMD EPYC)."]}